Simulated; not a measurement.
{"title": "Diffusion of K through PtAl₂, by Al vacancies", "series": ["Guests in PtAl₂, on the Al site", "K in intermetallic compounds, on a host atom's site"], "method": "Plane-wave PAW DFT in our DFT code, in a neutral periodic cell of the ideal crystal, of fixed size, at 0 K, with no zero-point energy or spin–orbit coupling. The learned potential PET-OMat-S 1.0 proposed starting structures, and gives none of the values. r²SCAN relaxed them with quicker settings: a 2×2×2 k-mesh, a smearing of 0.2 eV, coarser grids, larger cores for a host's late metals, and plane waves that fade out around 390 eV. r²SCAN's energies are single points at those structures, on a 6×6×6 mesh (interpolated from a coarser one) with that cutoff at 570 eV and a search for lower electronic and magnetic states, and are extrapolated from a smearing of 0.1 eV to none. PBEsol, RPBE and optB86b-vdW gave single points on the coarse mesh, with spin only where r²SCAN has moments and with those structures stretched to each one's own lattice, and take r²SCAN's correction for the mesh.", "search": "The potential found 19 forms and tried 85 paths between them. r²SCAN then made 15 relaxations, screened the saddles that could matter by single points, and made 5 climbing-image elastic bands, from bent starts. No saddle's vibrations were calculated. The search allows one vacancy, within 5.4 Å of the guest, and at most one host atom on a wrong site, so it leaves out clusters of vacancies. This is diffusion through the perfect lattice, while in a real film grain boundaries are often much faster.", "definitions": "The migration barrier is the highest saddle of the lowest path found on which the guest can travel without end, over the defect's lowest form. The pair has to travel as a whole, so the vacancy must also get round the guest, or leave it and come back. A binding energy is positive where the two attract. The activation energies are the highest saddle over the lone guest on its site, with and without the cost of making the vacancy, and hold at low temperature while few guests are paired. But where a vacancy costs less than the binding energy, most guests on these sites are paired in equilibrium, so the one with equilibrium vacancies counts from the pair, and equals the migration barrier. Clusters aren't allowed for. A guest that prefers another sort of site has to pay that difference too. A removed host atom goes to a reservoir at either of two limits. Each is where the host meets that pure element (face-centred cubic Pt; face-centred cubic Al) or, if that comes first, where the other element's vacancies cost nothing. Each method has its own limits, which are named as in r²SCAN. These are outer bounds, which ignore antisites, the host's other compounds and any that the guest would form. A relaxation volume is by how much the defect would swell a free crystal, and directions are on the conventional cell's three axes.", "known_errors": "Against measurements, the main method's activation energies with equilibrium vacancies, taken at a pure element's chemical potential or midway between the two and not at these records' narrower limits, were 51% off on average (2.25 eV, and at worst 101% too high, for Mo in MoSi₂) for 10 cases in TiC, ZrC, NbC, NiAl, MoSi₂, TiSi₂, CoSi₂ and TiN, and 9 were too high. That misses our mark for the values. The other functionals erred alike. The cell's size and the search's limits explain a part. The rest, which wasn't tested, is probably that real samples are off stoichiometry, and diffuse by clusters of defects or along boundaries. So diffusion in a real film may be many decades faster. The barrier wasn't checked apart from the other terms. In tests, a final mesh 1.6 times as dense moved 9 barriers by 0.01 eV on average (0.4% of their size, and 0.03 eV at most), and 21 vacancies' formation energies by 0.03 eV on average (1.4% of their size, and 0.13 eV at most). Cells of twice the size moved 14 barriers by 0.09 eV on average (3.0% of their size, and 0.39 eV at most), and 12 vacancies' formation energies by 0.07 eV on average (2.3% of their size, and 0.29 eV at most). VASP in our DFT code's place moved 7 barriers by 0.01 eV on average (0.3% of their size, and 0.02 eV at most), and 4 vacancies' formation energies by 0.01 eV on average (0.3% of their size, and 0.02 eV at most). The search can miss a lower path or form. Of 53 routes that a test searched again, twice as hard and with other potentials, 4 ended with a saddle or a resting form over 0.1 eV lower, and 2 with one that much higher, by up to 23% of the barrier. Binding energies are less sure in proportion. The denser mesh moved 7 of them by 0.03 eV on average (9% of their size, and 0.06 eV at most), and the larger cells moved 10 by 0.04 eV (10%, and 0.14 eV at most).", "doubts": ["Some of these results are doubtful; see the notes after them."], "host": {"name": "PtAl₂", "structure": "fluorite", "space_group": "Fm-3m (225)", "r²SCAN lattice constants, Å": [5.906, 5.906, 5.906], "r²SCAN bulk modulus, GPa": 141, "supercell": "96 sites, at least 11.81 Å from their images", "formation energy, eV per atom": {"r²SCAN": -0.97, "PBEsol": -0.87, "RPBE": -0.88, "optB86b-vdW": -0.88}, "r²SCAN mean Bader charges, e": {"Pt": -4.03, "Al": 2.02}, "r²SCAN chemical potentials, in eV from the pure elements'": {"Pt-rich": {"Pt": 0.0, "Al": -1.45}, "Al-rich": {"Pt": -2.9, "Al": 0.0}}}, "values": {"migration barrier, eV": {"r²SCAN": 1.72, "PBEsol": 1.72, "RPBE": 1.43, "optB86b-vdW": 1.55}, "vacancy's formation energy, eV": {"against pure Al": {"r²SCAN": 2.47, "PBEsol": 2.51, "RPBE": 2.12, "optB86b-vdW": 2.34}, "Pt-rich": {"r²SCAN": 1.02, "PBEsol": 1.21, "RPBE": 0.8, "optB86b-vdW": 1.01}, "Al-rich": {"r²SCAN": 2.47, "PBEsol": 2.51, "RPBE": 2.12, "optB86b-vdW": 2.34}}, "activation energy with equilibrium vacancies, eV": {"Pt-rich": {"r²SCAN": 1.72, "PBEsol": 1.72, "RPBE": 1.43, "optB86b-vdW": 1.55}, "Al-rich": {"r²SCAN": 2.6, "PBEsol": 2.62, "RPBE": 2.13, "optB86b-vdW": 2.56}}, "binding energy of the lowest pair, eV": {"r²SCAN": 1.59, "PBEsol": 1.61, "RPBE": 1.43, "optB86b-vdW": 1.33}, "activation energy at a fixed concentration of vacancies, eV": {"r²SCAN": 0.12, "PBEsol": 0.11, "RPBE": 0.0, "optB86b-vdW": 0.22}, "r²SCAN binding energy of a pair 5.11 Å apart, partly with the quicker settings, eV": -0.06, "directions": "That barrier is for travel in all three dimensions.", "agreement": "r²SCAN, PBEsol, RPBE and optB86b-vdW put the migration barrier from 1.43 to 1.72 eV, a spread of 17% of r²SCAN's value."}, "rates": {"about": "Each is log₁₀ of a rate in s⁻¹, as ν exp(−E/kT) with that functional's energy. ν is 2.7 THz, the frequency in a sine-shaped well of the limiting hop's r²SCAN height, length and mass. That leaves out the entropy and the number of equivalent hops, which can add two or more decades, and an error of 0.1 eV is 0.75 decades at 400 °C.", "one pair's passages over the highest saddle": {"100 °C": {"r²SCAN": -10.7, "PBEsol": -10.9, "RPBE": -6.9, "optB86b-vdW": -8.5}, "400 °C": {"r²SCAN": -0.4, "PBEsol": -0.5, "RPBE": 1.7, "optB86b-vdW": 0.8}, "800 °C": {"r²SCAN": 4.4, "PBEsol": 4.3, "RPBE": 5.7, "optB86b-vdW": 5.2}}}, "the lowest form, in r²SCAN": {"form": "The guest lies off the sites, 1.4 Å from the nearest. Empty or shared sites: Al (1.4 Å from the guest), Pt (1.6 Å from the guest), Al (1.7 Å from the guest). An atom of Pt (3.4 Å from the guest) lies off the sites, 2.53 Å from an atom of Al.", "guest's nearest atoms' distances, Å": {"Pt": [2.91, 3.4, 3.52, 3.52, 3.76, 3.76], "Al": [3.25, 3.25, 3.29, 3.29, 3.56, 3.56, 3.72, 3.72]}, "guest's Bader charge, e": 0.71, "guest's Bader volume, Å³": 18.5, "guest's moment, μB": 0.0, "relaxation volume, Å³": 8.2, "atoms around the guest (x y z from it, Å)": "Pt 2.05 -0.20 -2.05; Al -2.82 1.52 -0.52; Al 0.52 1.52 2.82; Al -2.74 -1.76 -0.46; Al 0.46 -1.76 2.74; Pt -1.13 -3.00 1.13; Pt -1.13 2.79 -1.84; Pt 1.84 2.79 1.13"}, "the highest saddle, in r²SCAN": {"on a hop in which": "an atom of Al moves 2.72 Å and an atom of Pt moves 2.15 Å", "guest's nearest atoms' distances, Å": {"Pt": [2.91, 3.32, 3.47, 3.53, 3.66], "Al": [3.2, 3.26, 3.34, 3.39, 3.48, 3.54, 3.61, 3.62, 3.77]}, "guest's Bader charge, e": 0.71, "guest's Bader volume, Å³": 18.2, "guest's moment, μB": 0.0, "relaxation volume, Å³": 9.9, "atoms around the guest (x y z from it, Å)": "Pt 2.15 -0.19 -1.95; Al 0.46 1.29 2.89; Al -2.82 1.57 -0.50; Pt -1.33 -0.58 2.98; Al -1.31 -2.66 1.53; Al -2.81 -1.83 -0.51; Pt -1.06 2.79 -1.75; Al 0.47 1.33 -3.18"}, "path": {"about": "Energies here are r²SCAN's with the quicker settings, over form A, which is the lowest with the final ones. These hops can be repeated without end, and each round advances the guest by 2.09 Å along [1 -1 0] on average.", "forms": {"A": {"energy, eV": 0.0, "form": "The guest lies off the sites, 1.4 Å from the nearest. Empty or shared sites: Al (1.4 Å from the guest), Pt (1.6 Å from the guest), Al (1.7 Å from the guest). An atom of Pt (3.4 Å from the guest) lies off the sites, 2.53 Å from an atom of Al."}, "B": {"energy, eV": 0.05, "form": "The guest lies off the sites, 1.47 Å from the nearest. Empty or shared sites: Pt (1.5 Å from the guest), Al (1.6 Å from the guest), Al (1.6 Å from the guest). An atom of Pt (3.7 Å from the guest) lies off the sites, 2.51 Å from an atom of Al."}, "C": {"energy, eV": 0.43, "form": "The guest lies off the sites, 1.47 Å from the nearest. Empty sites: Al (1.5 Å from the guest), Al (1.5 Å from the guest)."}, "D": {"energy, eV": 0.86, "form": "The guest lies off the sites, 1.27 Å from the nearest. Empty or shared sites: Al (1.3 Å from the guest), Pt (1.6 Å from the guest), Al (1.8 Å from the guest), Al (4.1 Å from the guest). An atom of Al (3.4 Å from the guest) lies off the sites, 2.47 Å from an atom of Pt. An atom of Pt (3.4 Å from the guest) lies off the sites, 2.47 Å from an atom of Al."}, "E": {"energy, eV": 1.0, "form": "The guest lies off the sites, 0.91 Å from the nearest. Empty or shared sites: Al (0.9 Å from the guest), Pt (1.6 Å from the guest), Al (4.2 Å from the guest). An atom of Pt (3.5 Å from the guest) lies off the sites, 2.52 Å from an atom of Al."}}, "hops": [{"from": "B", "to": "C", "in which": "an atom of Pt moves 2.19 Å", "top, eV": 1.17}, {"from": "C", "to": "B", "in which": "an atom of Pt moves 2.19 Å", "top, eV": 1.17}, {"from": "B", "to": "D", "in which": "an atom of Al moves 2.72 Å and an atom of Pt moves 2.15 Å", "top, eV": 1.66}, {"from": "D", "to": "E", "in which": "an atom of Al moves 2.52 Å", "top, eV": 1.34}, {"from": "E", "to": "D", "in which": "an atom of Al moves 2.52 Å", "top, eV": 1.34}, {"from": "D", "to": "B", "in which": "an atom of Al moves 2.72 Å and an atom of Pt moves 2.15 Å", "top, eV": 1.66}]}, "notes_on_the_results": {"doubts": ["The host's atoms are arranged otherwise in the lowest pair than round the lone vacancy. The other methods take r²SCAN's choice for each, which may itself make their binding energies differ."]}, "run_times": ["r²SCAN relaxation of the perfect supercell, in our DFT code (96 atoms): 54 s on 16 vCPUs (Intel Xeon).", "r²SCAN single points at the full cutoff, on the fine mesh with a search for lower electronic states, and on the coarse mesh, in our DFT code, 6 runs (95 to 96 atoms): 28 to 36 s each on one H100.", "single points in PBEsol, RPBE, optB86b-vdW, in our DFT code, 4 runs (95 to 96 atoms): 9 to 23 s each on one H100.", "relaxations of a reference crystal or molecule in each functional, in our DFT code, 8 runs (1 to 3 atoms): 6 to 20 s each on 8 vCPUs (AMD EPYC, Intel Xeon 6975P-C).", "a search for forms and paths with the learned potential PET-OMat-S 1.0, which only proposes structures (95 atoms): 660 s on 8 vCPUs (Intel Xeon).", "a stretch of the search for the lowest path, which is many r²SCAN relaxations and elastic bands, in our DFT code (95 atoms): 127 s on one H100.", "a search for single sites' forms with the learned potential PET-OMat-S 1.0, which only proposes structures, 2 runs (95 to 96 atoms): 38 to 190 s each on 4 vCPUs (Intel Xeon).", "r²SCAN relaxations of one site, in our DFT code, 2 runs (95 to 96 atoms): 23 to 38 s each on 8 vCPUs (AMD EPYC, AMD EPYC 9755)."]}